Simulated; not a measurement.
{"formula": "Ba2Ag5Au12", "space_group": "R-3m", "property": "Bader charges", "method": {"name": "r²SCAN, with Bader's analysis of the density", "program": "our DFT code", "known_error": "In our tests on over 100 crystals, our DFT code's and VASP's mean charges of an element differed by 0.01 e in the median, and by about 0.3 e at most, in perchlorates, where our DFT code's match a calculation with all the electrons."}, "notes": ["A Bader charge is not an oxidation state: in a salt it's usually smaller, and in an alloy it also counts how the atoms share the space.", "Our own script averages the atoms' charges, and gives any maximum of the density on a bond between two like atoms of a non-metal or metalloid to those atoms.", "Electrons between the atoms, as in an electride, count as an atom's unless the density has a maximum there.", "The values leave out spin–orbit coupling."], "structure": {"cell": {"a": 9.737, "c": 14.16}, "sites": [["Ba", "6c", 0, 0, 0.3452], ["Ag", "6c", 0, 0, 0.0969], ["Ag", "9d", 0.5, 0, 0.5], ["Au", "18f", 0.3014, 0, 0], ["Au", "18h", 0.1652, 0.8348, 0.1784]], "relaxed_in": "r²SCAN", "starting_structure": "a calculated one from the Alexandria database"}, "values": {"mean_charges_e": {"Ba": 1.4, "Ag": 0.15, "Au": -0.3}, "mean_basin_volumes_Å3": {"Ba": 24.5, "Ag": 17.1, "Au": 21.1}}, "ground_state": {"method": "r²SCAN", "program": "our DFT code", "energy_above_hull_meV_per_atom": 22, "magnetic_order": "none"}, "run_times": {"this_property": ["Our DFT code, r²SCAN single point with Bader charges (19 atoms, 256 k-points): 30 s on 16 vCPUs (Intel Xeon)."]}}